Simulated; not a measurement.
{"formula": "MnMoF6", "space_group": "R-3", "property": "relaxed structure and formation energy", "method": {"name": "r²SCAN+U (U = 1.7 eV on Mn and 2.7 eV on Mo)", "program": "dft", "known_error": "On oxides and halides with a U in our tests, it missed measured formation enthalpies by 0.03 eV per atom and volumes by 1% on average. Its competing phases and elements may have used any of our builds. Put on one zero, their energies agreed within 0.13 meV per atom in nine of ten, but about one magnetic run in fifty ended in another state."}, "notes": ["The hull is built from a list of measured and predicted phases of these elements, in the same method. Most of those were relaxed by a learned potential and then loosely by DFT, which in a few left the potential's cell as it was.", "The energies of the metals with a U, and of O₂, F₂ and Cl₂, each have a shift that is fitted to measured formation enthalpies.", "In our tests on fluorides of Cr and Co, the method favoured the metal's higher valence by about 0.2 eV per metal atom, which bears on the energy above the hull.", "The formation energy is relative to Mn's fitted energy, Mo's fitted energy and F₂'s fitted energy.", "Our list of phases has no other structure of this formula, so none was compared.", "The gap in r²SCAN+U may be too narrow, but a U on Mo or W can also open a gap in a crystal that is really a metal.", "r²SCAN+U can choose the wrong magnetic order, or give one to a crystal that really has none."], "caution": "Some of these results are doubtful; see the notes after them.", "values": {"formation_energy_eV_per_atom": -2.832, "energy_above_hull_meV_per_atom": 0, "band_gap_eV": 1.92, "gap_is_direct": false, "least_direct_gap_eV": 2.05, "density_g_per_cm3": 3.9, "volume_Å3_per_atom": 14.1, "magnetic_order": "ferrimagnetic", "kind_of_order_is_decided_in_this_method": true, "net_moment_μB_per_formula_unit": 3.0, "dimensions_of_bonding": 3, "is_polar": false, "nearest_neighbours_Å": {"Mo–F": 1.97, "Mn–F": 2.11}, "neighbours": {"Mn": "6 F at 2.11 Å [MnF₆ octahedron]", "Mo": "6 F at 1.97 Å [MoF₆ octahedron]", "F": "1 Mo at 1.97 Å and 1 Mn at 2.11 Å (Mo–F–Mn 142°)"}, "shortest_distances_of_other_pairs_Å": {"Mn–Mo": 3.85}, "lowest_mixture_of_other_formulas": [{"formula": "MnF2", "space_group": "P4_2/mnm", "share_of_atoms": 0.375, "formation_energy_eV_per_atom": -2.953, "structure_is_from": "the Materials Project"}, {"formula": "MoF5", "space_group": "C2/m", "share_of_atoms": 0.375, "formation_energy_eV_per_atom": -2.623, "structure_is_from": "the Materials Project"}, {"formula": "MoF3", "space_group": "R-3c", "share_of_atoms": 0.25, "formation_energy_eV_per_atom": -2.795, "structure_is_from": "the Materials Project"}], "energy_above_that_mixture_meV_per_atom": -42}, "structure": {"cell": {"a": 5.188, "c": 14.522}, "sites": [["Mn", "3a", 0, 0, 0], ["Mo", "3b", 0, 0, 0.5], ["F", "18f", 0.0158, 0.3794, 0.2477]], "relaxed_in": "r²SCAN+U (U = 1.7 eV on Mn and 2.7 eV on Mo)", "before_relaxation": {"source": "a guess, made by putting other elements into another crystal's structure, and relaxing or resizing it with learned potentials", "space_group": "R-3", "cell": {"a": 5.23, "c": 14.153}, "sites": [["Mn", "3a", 0, 0, 0], ["Mo", "3b", 0, 0, 0.5], ["F", "18f", 0.0122, 0.3804, 0.248]]}}, "notes_on_the_results": {"notes": ["DFT reaches this structure both by itself and after a learned potential has taken the relaxation's first steps. No distortion of lower symmetry was looked for, except any that an order of spins or orbitals brings, so the crystal may be unstable against one.", "Through its 6 F, Mn shares corners with 6 Mo. Through its 6 F, Mo shares corners with 6 Mn.", "The relaxed crystal is itself among the listed phases, one built by analogy with a form of CrMoF₆.", "Occupations of the d shells' natural orbitals, out of 1 for each spin, with U = 1.7 eV on Mn and 2.7 eV on Mo: Mn, majority 1.00 × 3, 0.99 × 2 and minority 0.07 × 2, 0.02 × 3; Mo, majority 0.97 × 2, 0.28 × 2, 0.21 and minority 0.27 × 2, 0.18, 0.14 × 2.", "The electrons with a U may settle in several states, and this is the lowest that a search found in this cell.", "The band gap runs from the top of the valence bands at the zone-boundary point k = (0.5, 0, 0.5) in the majority spin to the bottom of the conduction bands at Γ in the other. The least direct gap within one spin lies at the zone-boundary point k = (0.5, 0, 0.5). Here k is in the reciprocal axes of the conventional cell."]}, "run_times": {"relaxation_and_ground_state": ["The learned potential PET-OMat, first guess at the structure, which DFT may not use (8 atoms): 13 s on 4 vCPUs (AMD EPYC).", "r²SCAN+U single point, 13 runs (spin-polarised): from 6 s (8 atoms, 4×4×4 k-mesh, light settings) to 18 s (8 atoms, 7×7×7 k-mesh) on 4 vCPUs (AMD EPYC), summing to 2.1 min.", "r²SCAN+U single point, 3 runs (16 atoms, spin-polarised, light settings): from 7 s (54 k-points) to 15 s (64 k-points) on 16 vCPUs (AMD EPYC), summing to 30 s.", "r²SCAN+U search for the lowest filling of the orbitals, 3 runs (8 atoms, 25 k-points, spin-polarised, light settings): 4 s to 1.8 min each on 4 vCPUs (AMD EPYC), summing to 2.3 min.", "r²SCAN+U relaxation, 3 runs (8 atoms, spin-polarised): from 13 s (4×4×4 k-mesh, 5 steps) to 18 s (98 k-points, 7 steps) on 4 vCPUs (AMD EPYC), summing to 47 s.", "r²SCAN+U single point with band energies (8 atoms, 7×7×7 k-mesh, bands at 92 k-points, spin-polarised): 9 s on 16 vCPUs (AMD EPYC).", "r²SCAN+U single point with band energies (8 atoms, 7×7×7 k-mesh, bands at 26 k-points, spin-polarised): 19 s on 4 vCPUs (AMD EPYC).", "Together these used 33 vCPU-minutes."]}}